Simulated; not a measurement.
{"formula": "CsKH4", "space_group": "P1", "property": "spin–orbit splittings at the band edges", "method": {"name": "r²SCAN with spin–orbit coupling", "program": "dft", "known_error": "In our tests on 11 semiconductors with no atom heavier than tellurium, r²SCAN's split-off energies were typically 5% under the measured ones (in Carrier and Wei, arXiv:cond-mat/0403409), while its gaps are usually too narrow, and its spin splittings have had only one test against measurement (Sakano et al., arXiv:1205.3005)."}, "notes": ["The bands, and so the gap, were made self-consistent with spin–orbit coupling, with no atom moved.", "Coordinates of k are in the reciprocal axes of the conventional cell.", "The remaining notes are on the crystal's structure and ground state.", "The gap in r²SCAN is typically 20 to 30% too narrow, by our tests."], "values": {"r²SCAN_gap_without_the_coupling_eV": 3.15, "r²SCAN_gap_with_the_coupling_eV": 3.15, "valence_top_at": "near k = (0, 0.08, −0.46)", "conduction_bottom_at": "zone-boundary point k = (0, 0, 0.5)", "valence_spin_splitting_meV": 6, "valence_spin_splitting_coefficient_α_eV_Å": "under 0.05", "conduction_spin_splitting_meV": 0, "conduction_spin_splitting_coefficient_α_eV_Å": "under 0.05"}, "structure": {"cell": {"a": 4.534, "b": 7.635, "c": 8.193, "alpha": 103.53, "beta": 106.74, "gamma": 90.54}, "sites": [["Cs", "1a", 0, 0, 0], ["Cs", "1a", 0.2652, 0.8386, 0.4951], ["K", "1a", 0.3377, 0.3968, 0.5949], ["K", "1a", 0.5739, 0.4747, 0.1307], ["H", "1a", 0.1408, 0.39, 0.2594], ["H", "1a", 0.2621, 0.6794, 0.8238], ["H", "1a", 0.4249, 0.7044, 0.8878], ["H", "1a", 0.4165, 0.1862, 0.8211], ["H", "1a", 0.6288, 0.8505, 0.2255], ["H", "1a", 0.7515, 0.1079, 0.4545], ["H", "1a", 0.8088, 0.1578, 0.5506], ["H", "1a", 0.8485, 0.6243, 0.6427]], "relaxed_in": "r²SCAN", "starting_structure": "a calculated one from the Alexandria database"}, "ground_state": {"method": "r²SCAN", "program": "dft", "energy_above_hull_meV_per_atom": 47, "magnetic_order": "none"}, "notes_on_the_results": {"notes": ["Without the coupling, neither edge is a threefold level that lies clear of the other bands, so no split-off energy is given.", "Spins at the valence edge: the band's two branches lie 5.7 meV apart. The edge lies 0.086 Å⁻¹ from the zone-boundary point k = (0, 0, 0.5), where time reversal makes them meet, and 1.7 meV higher than the band there. Near that point they have no splitting that is linear in k, or one with a coefficient under 0.05 eV Å. The fit gives about 0.049, which is too small to be resolved here.", "Spins at the conduction edge: the band's two branches lie within 1 meV of each other. Near the zone-boundary point k = (0, 0, 0.5) they have no splitting that is linear in k, or one with a coefficient under 0.05 eV Å. The fit gives about 0.027, which is too small to be resolved here."]}, "run_times": {"this_property": ["r²SCAN+SOC single point with band energies (12 atoms, 45 k-points, with a search for the band edges over many further k-points): 34 s on 16 vCPUs (Intel Xeon)."]}}